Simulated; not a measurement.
{"material": "amorphous SiO₂/largely crystalline HfO₂ with an oxide layer of 75% Y and 25% Sc", "family": "dipole layers between amorphous silica and largely crystalline hafnia", "design": {"dopant": "Y", "codopant": "Sc", "share": 25}, "added_cations_1e14_per_cm2": {"Sc": 1.81, "Y": 5.44}, "method": "Learned potentials made this structure. NEP89 quenched the two films, and PET-MAD relaxed them, and then, with every mass set to 25 u, melted the middle of the stack at 5000 K, held it at 3200 K for 4.5 ps, cooled it to 1400 K in 9 ps and then to 100 K, and relaxed it. r²SCAN at 500 eV (PAW, Γ point, dipole correction) then relaxed it for up to 12 steps, towards 0.12 eV/Å. Atoms tagged 0 stayed where the potentials put them, and those tagged 2 moved as one body. The undoped stacks' and crystalline oxides' values were calculated beforehand in the DFT code, with the same PAW files. A threshold shift is the vacuum step of a blank, which is the same stack with a layer of HfO₂, less this stack's.", "check_against_measurements": "This method missed its check: for six elements, differences between mean shifts were 0.32 V off, where 0.25 was allowed and predicting no change gives 0.44. That supports a large change's direction, and not its size. The other quantities are unchecked. Measured with Sc alone, in other stacks: −0.05 V for a whole film of its oxide, with fixed charge taken out (Adachi et al., ECS Transactions 11(4), 157, 2007). Measured with Y alone, in other stacks: −0.14 V for 0.1 nm of its oxide, and −0.22 V for 0.7 nm (Zheng et al., IEEE Transactions on Electron Devices, 2022).", "limits": "There is no silicon channel, gate metal or fixed charge, and the layer was put at the interface by hand. The potentials have no explicit long-range electrostatics. PET-MAD's energies favour large dipoles more than r²SCAN's do, so it probably exaggerates differences between layers. The slab's free faces can set its gap. The melt's height is fixed by an assumed volume for each oxide, which the added thickness mostly repeats.", "note": "This is one small glass. Its step scatters from glass to glass by 0.6 to 1.2 V, depending on the layer, so only the mean of many is a prediction. A state's shares are as the DFT code divides it among the atoms, and another division would give other shares.", "zero_of_the_shifts": "The blank only adds HfO₂ to HfO₂, which should shift nothing, yet its vacuum step lies 0.26 ± 0.05 V from that of the stack with no layer, for an unknown cause. So the zero of these shifts is unsure by about that much, and those from the blank were mostly more negative than the measured ones.", "threshold_shift_of_all_cells_V": {"mean": -0.371, "standard_error": 0.071, "cells": 128, "mean_from_the_stack_with_no_layer": -0.106}, "r2SCAN": {"vacuum_step_hafnia_less_silica_eV": -2.45, "slab_gap_eV": 3.742, "highest_filled_state_shares": {"O": 0.94, "Si": 0.04, "Hf": 0.0, "Sc": 0.0, "Y": 0.02}, "lowest_empty_state_shares": {"O": 0.4, "Si": 0.0, "Hf": 0.56, "Sc": 0.01, "Y": 0.03}, "threshold_shift_V": 1.16, "largest_force_left_eV_per_angstrom": 0.114, "dopants": {"Sc": {"effective_coordination_number": 5.55, "oxygen_bond_angstrom": 2.103, "share_of_its_oxygens_on_Si": 0.17, "share_of_its_oxygens_on_Hf": 0.83}, "Y": {"effective_coordination_number": 5.09, "oxygen_bond_angstrom": 2.257, "share_of_its_oxygens_on_Si": 0.37, "share_of_its_oxygens_on_Hf": 0.87}}, "Si_O_Si_bridges": 40, "oxygens_on_one_Si": 16, "O_O_bonds": 0}, "structure_from_the_learned_potentials": {"cell_angstrom": [10.5, 10.5, 29.0], "elements": "O Si O Si O O O Si Si Si Si O O O O O O O Si O O O O O O O O Si Si O O O Si Si Si Si O O O O O Si O Si Si O O Si O O O Si Si Si O O Si O O O O O O O O O O Si Si O O Si O O O Hf Hf O O O O Hf Hf O O Hf O O O Hf Hf O Hf O O O O O O Hf Hf Hf O Hf Hf O O O O O O O O O Hf Hf Hf O O O O Hf Hf O O O Hf O O Hf O Hf Hf O Hf O O O O Hf O O O O O O O Sc Y O O Sc O O Y O O O Y O Y Y Y O", "tags": "00011100100010000111001100100010110000110000111000011111110011111011111012211122112222122111112111222211121111111112222122222211112121212212222211111111111111111111", "positions_angstrom": [[5.39, 8.342, 5.855], [2.246, 3.444, 5.939], [2.34, 6.485, 7.923], [2.536, 8.954, 11.405], [8.895, 4.843, 10.911], [6.154, 9.281, 12.97], [1.194, 2.421, 5.221], [0.856, 8.887, 6.438], [8.591, 7.458, 14.62], [4.861, 2.137, 6.554], [2.404, 6.354, 6.294], [0.125, 1.775, 7.546], [9.72, 9.576, 10.32], [1.341, 10.381, 6.0], [5.27, 7.155, 8.171], [6.27, 3.005, 6.566], [5.158, 4.375, 8.414], [3.542, 3.637, 10.214], [1.848, 1.338, 11.202], [7.198, 6.878, 15.417], [3.773, 2.955, 5.646], [7.704, 4.504, 8.449], [0.449, 0.905, 11.899], [4.354, 4.345, 12.626], [3.962, 6.274, 5.925], [1.108, 8.76, 8.035], [2.614, 8.138, 10.024], [6.443, 4.4, 7.418], [5.823, 9.786, 6.469], [7.312, 9.922, 5.88], [7.32, 0.171, 10.278], [1.628, 7.661, 5.699], [5.296, 5.359, 13.476], [7.249, 1.717, 10.743], [0.986, 2.712, 8.527], [5.941, 8.342, 9.026], [6.418, 5.698, 6.426], [5.719, 9.681, 8.098], [2.818, 0.055, 11.201], [10.303, 4.028, 13.969], [4.353, 1.982, 8.105], [0.433, 1.247, 6.043], [5.031, 0.62, 5.995], [8.786, 10.09, 6.433], [10.267, 9.903, 11.808], [5.371, 8.363, 10.537], [3.646, 8.423, 12.444], [1.553, 7.498, 8.937], [9.752, 8.802, 6.17], [9.444, 0.815, 5.581], [1.853, 4.984, 5.604], [3.054, 4.047, 11.696], [8.916, 3.997, 9.554], [5.248, 8.227, 12.157], [1.005, 8.815, 12.042], [2.394, 2.546, 12.213], [5.872, 1.737, 16.54], [5.86, 2.428, 10.261], [0.121, 3.906, 9.174], [8.699, 10.322, 8.048], [7.572, 8.282, 9.234], [9.003, 6.982, 13.183], [6.641, 4.615, 14.004], [0.365, 6.84, 9.75], [1.631, 1.822, 9.703], [2.088, 3.343, 7.538], [3.585, 9.367, 15.442], [8.35, 9.697, 9.476], [4.728, 3.071, 9.275], [8.476, 2.466, 9.973], [7.408, 1.712, 12.388], [5.295, 6.881, 6.569], [4.529, 1.19, 17.355], [7.729, 0.543, 23.774], [7.401, 9.293, 21.961], [5.418, 5.742, 19.423], [3.588, 4.251, 16.176], [0.827, 8.123, 19.837], [10.17, 0.548, 23.724], [4.872, 9.299, 21.765], [8.787, 0.829, 19.887], [10.297, 5.014, 15.961], [1.038, 4.043, 22.25], [2.478, 4.042, 23.776], [4.919, 7.548, 23.723], [8.875, 5.793, 23.35], [7.473, 5.842, 18.091], [7.729, 4.043, 23.779], [2.152, 2.293, 21.962], [7.419, 2.179, 19.507], [3.003, 0.586, 15.985], [2.62, 6.056, 16.915], [6.741, 5.096, 16.25], [3.556, 0.141, 19.817], [2.479, 0.542, 23.776], [8.778, 3.585, 19.7], [1.144, 1.014, 15.079], [3.33, 2.468, 15.097], [7.401, 2.294, 21.963], [3.623, 5.792, 23.351], [3.624, 9.292, 23.35], [6.288, 4.044, 22.251], [0.07, 5.405, 17.945], [2.031, 5.15, 18.643], [9.61, 9.483, 19.752], [2.151, 9.293, 21.962], [9.523, 9.723, 17.705], [5.957, 7.554, 20.143], [6.013, 8.87, 17.677], [5.085, 5.612, 17.431], [3.106, 3.544, 18.084], [3.505, 5.865, 19.645], [10.31, 2.189, 17.605], [9.724, 6.912, 15.711], [2.068, 9.548, 19.096], [1.038, 0.543, 22.251], [8.875, 2.294, 23.352], [10.17, 4.048, 23.72], [10.124, 2.3, 21.766], [7.079, 1.798, 17.626], [7.73, 7.543, 23.775], [1.039, 7.543, 22.248], [8.874, 9.293, 23.35], [2.479, 7.542, 23.774], [10.123, 9.302, 21.764], [10.122, 5.802, 21.765], [5.197, 9.321, 19.44], [6.048, 0.688, 20.071], [1.056, 3.998, 20.101], [7.486, 10.486, 13.868], [2.151, 5.792, 21.961], [10.104, 0.724, 16.41], [6.288, 7.543, 22.25], [5.953, 3.8, 19.975], [6.288, 0.542, 22.249], [1.676, 10.456, 17.381], [7.401, 5.792, 21.964], [10.17, 7.548, 23.721], [8.568, 7.873, 19.472], [3.624, 2.292, 23.352], [4.874, 2.299, 21.767], [4.919, 4.047, 23.723], [4.92, 0.545, 23.722], [4.872, 5.802, 21.766], [8.821, 1.338, 14.957], [6.156, 0.892, 15.213], [1.597, 4.127, 15.693], [1.463, 2.78, 14.19], [4.117, 2.161, 19.584], [8.497, 4.17, 15.964], [4.549, 5.681, 14.926], [10.421, 2.331, 19.597], [8.322, 9.019, 15.121], [1.892, 5.092, 11.909], [7.967, 8.098, 17.317], [0.85, 0.445, 20.086], [5.571, 3.345, 16.269], [5.586, 6.709, 12.654], [10.434, 6.111, 11.672], [3.611, 8.401, 18.536], [8.33, 3.227, 13.81], [4.184, 7.628, 16.494], [9.194, 5.711, 19.583], [9.084, 9.893, 12.832]]}, "structure_after_r2SCAN": {"cell_angstrom": [10.5, 10.5, 29.0], "elements": "O Si O Si O O O Si Si Si Si O O O O O O O Si O O O O O O O O Si Si O O O Si Si Si Si O O O O O Si O Si Si O O Si O O O Si Si Si O O Si O O O O O O O O O O Si Si O O Si O O O Hf Hf O O O O Hf Hf O O Hf O O O Hf Hf O Hf O O O O O O Hf Hf Hf O Hf Hf O O O O O O O O O Hf Hf Hf O O O O Hf Hf O O O Hf O O Hf O Hf Hf O Hf O O O O Hf O O O O O O O Sc Y O O Sc O O Y O O O Y O Y Y Y O", "tags": "00011100100010000111001100100010110000110000111000011111110011111011111012211122112222122111112111222211121111111112222122222211112121212212222211111111111111111111", "positions_angstrom": [[5.39, 8.342, 5.855], [2.246, 3.444, 5.939], [2.34, 6.485, 7.923], [2.514, 8.912, 11.406], [8.844, 4.672, 10.968], [6.075, 9.388, 12.897], [1.194, 2.421, 5.221], [0.856, 8.887, 6.438], [8.439, 7.662, 14.335], [4.861, 2.137, 6.554], [2.404, 6.354, 6.294], [0.125, 1.775, 7.546], [9.726, 9.504, 10.273], [1.341, 10.381, 6.0], [5.27, 7.155, 8.171], [6.27, 3.005, 6.566], [5.158, 4.375, 8.414], [3.449, 3.693, 10.079], [1.912, 1.27, 11.119], [7.038, 7.1, 15.114], [3.773, 2.955, 5.646], [7.704, 4.504, 8.449], [0.476, 0.902, 11.751], [4.438, 4.415, 12.352], [3.962, 6.274, 5.925], [1.108, 8.76, 8.035], [2.609, 8.095, 10.034], [6.443, 4.4, 7.418], [5.823, 9.786, 6.469], [7.312, 9.922, 5.88], [7.31, 0.146, 10.25], [1.628, 7.661, 5.699], [5.265, 5.488, 13.229], [7.213, 1.714, 10.608], [0.986, 2.712, 8.527], [5.941, 8.342, 9.026], [6.418, 5.698, 6.426], [5.719, 9.681, 8.098], [2.861, -0.018, 11.145], [10.164, 4.428, 13.709], [4.353, 1.982, 8.105], [0.433, 1.247, 6.043], [5.031, 0.62, 5.995], [8.786, 10.09, 6.433], [10.259, 9.921, 11.741], [5.294, 8.516, 10.475], [3.62, 8.35, 12.439], [1.553, 7.498, 8.937], [9.752, 8.802, 6.17], [9.444, 0.815, 5.581], [1.853, 4.984, 5.604], [3.088, 3.955, 11.613], [8.906, 3.951, 9.52], [5.224, 8.311, 12.071], [0.989, 8.835, 12.056], [2.56, 2.426, 12.099], [5.742, 2.019, 16.246], [5.807, 2.434, 10.221], [0.121, 3.906, 9.174], [8.699, 10.322, 8.048], [7.562, 8.249, 9.246], [8.861, 7.175, 12.899], [6.576, 4.755, 13.824], [0.418, 6.78, 9.8], [1.691, 1.79, 9.636], [2.088, 3.343, 7.538], [3.47, 9.703, 15.07], [8.346, 9.666, 9.458], [4.689, 3.084, 9.237], [8.45, 2.405, 9.813], [7.365, 1.818, 12.236], [5.295, 6.881, 6.569], [4.384, 1.473, 17.035], [7.601, 0.848, 23.405], [7.273, 9.598, 21.592], [5.26, 6.065, 19.073], [3.468, 4.57, 15.908], [0.732, 8.43, 19.478], [10.042, 0.853, 23.354], [4.744, 9.605, 21.396], [8.674, 1.145, 19.524], [10.15, 5.232, 15.751], [0.91, 4.348, 21.881], [2.35, 4.347, 23.407], [4.791, 7.853, 23.354], [8.747, 6.098, 22.981], [7.355, 6.142, 17.799], [7.601, 4.348, 23.41], [2.023, 2.598, 21.593], [7.292, 2.482, 19.166], [2.897, 0.933, 15.572], [2.513, 6.376, 16.584], [6.653, 5.324, 15.99], [3.413, 0.428, 19.462], [2.351, 0.847, 23.407], [8.662, 3.883, 19.334], [1.056, 1.408, 14.702], [3.247, 2.852, 14.777], [7.273, 2.6, 21.594], [3.495, 6.098, 22.982], [3.496, 9.597, 22.981], [6.16, 4.35, 21.882], [-0.05, 5.787, 17.689], [1.913, 5.538, 18.343], [9.497, 9.802, 19.385], [2.023, 9.598, 21.592], [9.47, 10.001, 17.359], [5.82, 7.871, 19.772], [5.92, 9.17, 17.307], [4.969, 5.95, 17.091], [3.036, 3.93, 17.845], [3.364, 6.344, 19.297], [10.232, 2.533, 17.237], [9.562, 7.11, 15.428], [1.943, 9.86, 18.686], [0.91, 0.848, 21.882], [8.747, 2.599, 22.982], [10.042, 4.354, 23.351], [9.996, 2.606, 21.397], [6.97, 2.043, 17.304], [7.602, 7.848, 23.406], [0.911, 7.849, 21.879], [8.746, 9.598, 22.981], [2.351, 7.847, 23.405], [9.995, 9.608, 21.395], [9.994, 6.107, 21.396], [5.066, 9.632, 19.04], [5.913, 0.99, 19.713], [0.964, 4.285, 19.755], [7.401, 10.697, 13.674], [2.023, 6.097, 21.592], [10.081, 1.027, 16.076], [6.16, 7.848, 21.881], [5.818, 4.116, 19.619], [6.16, 0.848, 21.88], [1.579, 10.815, 16.987], [7.273, 6.098, 21.595], [10.042, 7.854, 23.352], [8.443, 8.197, 19.175], [3.496, 2.598, 22.983], [4.746, 2.604, 21.398], [4.791, 4.352, 23.354], [4.792, 0.85, 23.353], [4.744, 6.107, 21.397], [8.721, 1.575, 14.698], [6.024, 1.2, 14.906], [1.449, 4.379, 15.505], [1.394, 3.239, 13.844], [3.972, 2.453, 19.243], [8.382, 4.359, 15.735], [4.42, 5.904, 14.579], [10.308, 2.648, 19.23], [8.201, 9.21, 14.892], [1.831, 4.805, 12.122], [7.87, 8.348, 17.01], [0.734, 0.76, 19.71], [5.431, 3.633, 16.069], [5.678, 6.786, 12.391], [10.354, 6.025, 11.695], [3.497, 8.757, 18.097], [8.26, 3.448, 13.507], [4.096, 7.949, 16.085], [9.03, 6.021, 19.282], [9.041, 10.051, 12.712]]}, "run_times": ["melt and quench of 2 cells with the learned potential PET-MAD, 64 runs (164 atoms): 2,374 to 6,176 s each on 4 vCPUs (AMD EPYC, Intel Xeon).", "r²SCAN relaxation, 128 runs (164 atoms): 116 to 1,543 s each on 16 vCPUs (AMD EPYC, Intel Xeon).", "HSE06 single point, 4 runs (164 atoms): 417 to 856 s each on 16 vCPUs (AMD EPYC, Intel Xeon)."]}